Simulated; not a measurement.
{"material": "amorphous Bi₄₁La₃₀W₁₉Te₁₀ oxide", "nominal_atomic_percent": {"Bi": 14.46, "La": 10.58, "O": 64.73, "Te": 3.53, "W": 6.7}, "how_its_cells_were_made": "The learned potential PET-MAD-S 1.6 cooled 6 melts of about 101 atoms (starting temperature 3700 to 4400 K) at 81 to 96 K/ps, with its pressure corrected to DFT's, to 45% of their starting temperature, and then to 300 K in a few ps. VASP, in r²SCAN+rVV10 without spin, then relaxed each glass's atoms and volume at 0 K. Springs kept the hot anions from pairing. So fast a quench leaves more disorder than a real glass has, and the composition may really crystallise or unmix.", "cell": "Number 1 of 6. One cell's values scatter about the glass's.", "atoms_in_the_cell": {"Bi": 15, "La": 11, "O": 66, "Te": 3, "W": 7}, "structure": {"method": "A learned potential's quench, last relaxed in r²SCAN+rVV10 by our DFT code.", "cubic_cell_side_angstrom": 12.155, "positions_angstrom": {"Bi": [[3.17, 9.71, 12.0], [2.61, 0.3, 6.13], [1.76, 4.09, 5.43], [9.41, 10.78, 2.9], [10.11, 11.56, 9.3], [7.68, 1.49, 1.61], [4.3, 2.57, 3.27], [1.11, 9.0, 4.16], [10.11, 4.22, 3.07], [10.24, 5.91, 6.07], [7.58, 3.71, 5.49], [10.5, 9.51, 6.2], [11.78, 2.99, 0.44], [2.32, 0.71, 0.9], [7.43, 12.04, 6.38]], "La": [[6.59, 8.9, 0.81], [7.05, 5.06, 1.43], [10.53, 7.45, 1.86], [10.79, 1.74, 6.25], [4.88, 11.64, 9.61], [1.43, 0.99, 9.39], [4.44, 9.42, 5.6], [7.73, 7.99, 4.35], [7.33, 5.32, 9.06], [4.27, 6.34, 3.29], [1.61, 9.56, 8.21]], "O": [[10.83, 12.07, 4.63], [2.83, 11.64, 8.29], [4.27, 11.44, 2.32], [3.08, 8.28, 4.1], [5.82, 9.49, 3.46], [1.07, 1.81, 11.66], [8.25, 1.84, 6.14], [10.23, 9.28, 9.04], [11.04, 1.7, 9.3], [5.32, 7.01, 5.55], [6.44, 2.85, 0.57], [2.98, 12.03, 11.22], [5.85, 4.17, 10.39], [2.58, 9.09, 10.17], [6.27, 3.65, 7.54], [0.42, 7.27, 2.98], [3.55, 2.39, 9.0], [9.09, 3.77, 9.89], [7.32, 10.85, 8.74], [9.24, 5.63, 1.44], [3.17, 7.71, 7.35], [4.3, 7.81, 0.53], [6.97, 9.36, 6.33], [8.23, 3.21, 2.75], [11.04, 3.95, 7.65], [4.67, 5.1, 0.65], [8.34, 8.93, 11.19], [2.62, 4.22, 3.51], [3.87, 2.06, 1.23], [5.67, 6.74, 8.13], [2.26, 10.35, 5.96], [3.84, 2.83, 6.02], [11.0, 8.08, 11.64], [11.48, 1.32, 1.86], [5.25, 11.65, 4.95], [7.0, 11.23, 1.72], [7.86, 11.18, 4.33], [9.62, 11.96, 7.34], [2.44, 6.2, 1.76], [11.98, 4.19, 10.39], [5.9, 1.32, 10.62], [3.9, 4.78, 7.84], [3.15, 5.69, 5.54], [10.15, 9.19, 4.12], [6.48, 6.73, 11.43], [11.89, 5.51, 1.24], [0.92, 1.26, 7.0], [5.14, 10.1, 11.43], [0.29, 5.08, 4.18], [12.01, 2.19, 4.34], [5.5, 4.23, 3.2], [12.01, 11.0, 2.6], [1.13, 3.55, 1.71], [9.34, 6.6, 9.72], [1.7, 0.34, 3.9], [6.48, 6.98, 2.59], [12.15, 11.25, 9.01], [9.75, 3.76, 5.15], [8.36, 5.23, 6.86], [5.35, 1.11, 7.49], [5.01, 9.65, 8.09], [0.18, 8.46, 6.16], [9.26, 7.83, 6.38], [9.47, 6.14, 4.04], [6.26, 1.17, 3.1], [8.58, 8.89, 2.15]], "Te": [[5.03, 2.78, 11.38], [4.6, 6.37, 11.45], [6.8, 9.1, 8.2]], "W": [[4.66, 2.78, 7.62], [1.07, 5.35, 2.45], [4.26, 6.36, 6.98], [10.75, 3.49, 9.34], [9.74, 8.19, 10.4], [12.11, 0.51, 3.42], [5.79, 11.34, 3.18]]}}, "density": {"method": "The volume that VASP's r²SCAN+rVV10 gave after the learned potential's quench.", "known_error": "It was 4% from the measured density (root mean square) in 45 oxide glasses and dense films.", "g_per_cm3": 6.83}, "thermal_conductivity": {"method": "Calculated by the harmonic theory of Allen and Feldman, in r²SCAN+rVV10 without spin, by our plane-wave PAW DFT code. That relaxed the cell's atoms again at its volume, to 0.003 eV/Å, and found its force constants by perturbation theory, at 500 eV and Γ. They were interpolated to 4×4×4 wavevectors, with the long-ranged forces of the Born charges. A mode's diffusivity sums its couplings to the others by the heat flux, and we gave that sum's delta function a Gaussian's standard deviation of 0.8 meV, which is four spacings of the lower half of the modes. The modes have Bose–Einstein statistics, and the structure is frozen at every temperature. Anharmonicity, the long free paths of sound waves, any electrons' heat and a film's interfaces are left out.", "known_error": "It usually reads low, and it failed its check on films. For about 55 bulk oxide glasses at room temperature, it gave a median 0.8 of the measured value, and 0.65 to 1.1 for eight in ten. About a quarter of those were measured as diffusivities, which we multiplied by our own heat capacities. For 19 oxide and nitride films the median was 0.8 too, but that range was 0.5 to 1.6, and it predicted the changes between one laboratory's films no better than assuming none. In–Zn and In–Ga–Zn oxides read 0.45 to 0.75, and no oxide of Hf or Zr could be checked. Other temperatures are nearly unchecked, and the cold values can be much lower still, as Si₃N₄'s was at 100 K.", "cautions": ["Some of these results are doubtful; see the notes after them."], "at_300_k_w_per_m_k": 0.455, "along_x_y_and_z_at_300_k_w_per_m_k": [0.427, 0.522, 0.416], "by_temperature_w_per_m_k": {"100 K": 0.28, "150 K": 0.349, "200 K": 0.398, "250 K": 0.431, "300 K": 0.455, "400 K": 0.484, "500 K": 0.5, "600 K": 0.51}, "notes_on_the_results": {"cautions": ["In this cell, some interpolated modes away from Γ are imaginary, and are left out."]}}, "dielectric_response": {"method": "Perturbation theory in r²SCAN+rVV10 by our DFT code, on a shifted 2×2×2 mesh, with the ions' part from the harmonic modes at Γ. One soft mode can dominate that part in a cell.", "known_error": "These weren't themselves checked against measurements. In 356 oxide cells both constants were a median 2% above those of a method in VASP, whose static constant erred by about 25% against measured oxides. That one was 1.6 to 1.8 times too high for five of nine films with much La or Zr, and only 0.4 to 0.6 of the four highest measured constants, those of Nb₂O₅, SrTa₂O₆, LaLuO₃ and a bismuth borate.", "electronic_dielectric_constant": 4.21, "static_dielectric_constant": 26.3, "mean_born_charges_e": {"Bi": 3.69, "La": 4.28, "O": -2.27, "Te": 3.57, "W": 5.26}}, "run_times": ["r²SCAN+rVV10 relaxation, perturbation theory with a field and Allen–Feldman sums in our DFT code (102 atoms): 969 s on 16 vCPUs (AMD EPYC)."]}